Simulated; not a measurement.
{"formula": "SrEuCu2Sn4", "space_group": "Amm2", "property": "Mössbauer parameters", "of": {"nucleus": "151Eu"}, "method": {"name": "r²SCAN", "program": "dft", "known_error": "In our tests its isomer shifts missed 26 measured ones by 1.3 mm/s on average, of a range of 14."}, "notes": ["The parameters are for atoms at rest. Velocities are for the γ ray of 21.54 keV. The coupling is eQVzz, for the ground level's tabulated quadrupole moment Q of +903 mb (Stone, IAEA, INDC(NDS)-0833, 2021).", "The isomer shift is against EuF₃, from the density at the nucleus by a straight line that is fitted to the measured shifts of 26 sites. It spreads the shifts of Eu(II) about half as widely again as they are measured. For Eu(III) it has held only in oxides and a fluoride. Beside Cl and Br, r²SCAN left that ion partly divalent, and its shift 4 mm/s too low. We haven't compared this nucleus's calculated couplings with measured ones.", "Spin–orbit coupling is left out, which can move the gradients at and beside Eu and Sn. In our tests it moved some heavy elements' by next to nothing, and Bi's in Bi₂Se₃ by over half.", "The gradients are those of the magnetic state, whose order, uneven filling of the orbitals or slight distortion can give a site a gradient or an asymmetry that the structure's symmetry forbids.", "In a metal, Eu that is really trivalent or of intermediate valence can come out too nearly divalent, with a shift that is several mm/s too low.", "The remaining notes are on the crystal's structure and ground state.", "r²SCAN puts Eu's filled 4f levels too high, which narrows the gap of a compound of divalent Eu or closes it, and its volume can be 5% too small.", "r²SCAN can choose the wrong magnetic order in a metal."], "values": {"sites": {"Eu": {"isomer_shift_mm_per_s": -11.2, "quadrupole_coupling_mm_per_s": 5.02, "Vzz_1e21_V_per_m2": 3.99, "asymmetry": 0.76, "Vzz_axis": "along c"}}}, "structure": {"cell": {"a": 4.526, "b": 4.559, "c": 19.323}, "sites": [["Sr", "2a", 0, 0, 0], ["Eu", "2b", 0.5, 0, 0.2161], ["Cu", "2a", 0, 0, 0.7827], ["Cu", "2b", 0.5, 0, 0.4321], ["Sn", "2a", 0, 0, 0.357], ["Sn", "2a", 0, 0, 0.652], ["Sn", "2b", 0.5, 0, 0.5653], ["Sn", "2b", 0.5, 0, 0.8562]], "relaxed_in": "r²SCAN", "starting_structure": "a calculated one from the Open Quantum Materials Database"}, "ground_state": {"method": "r²SCAN", "program": "dft", "energy_above_hull_meV_per_atom": 0, "magnetic_order": "antiferromagnetic"}, "notes_on_the_results": {"notes": ["No hyperfine field is given, since in our tests at Eu and Gd its contact part was 3 to 8 times the whole measured field.", "The remaining notes are on the crystal's structure and ground state.", "Spin–orbit coupling takes the ground state's density of states at the Fermi level from 0.36 to 0.44 per eV per atom."]}, "run_times": {"this_property": ["r²SCAN single point with electric field gradients, 2 runs (16 atoms, spin-polarised): 61 s (240 k-points) and 2.2 min (605 k-points) on 16 vCPUs (AMD EPYC)."]}}